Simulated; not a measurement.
{"material": "amorphous SiO₂/largely crystalline HfO₂ with an oxide layer of 50% Ba and 50% Rb", "family": "dipole layers between amorphous silica and largely crystalline hafnia", "design": {"dopant": "Ba", "codopant": "Rb", "share": 50}, "added_cations_1e14_per_cm2": {"Ba": 3.63, "Rb": 3.63}, "method": "Learned potentials made this structure. NEP89 quenched the two films, and PET-MAD relaxed them, and then, with every mass set to 25 u, melted the middle of the stack at 5000 K, held it at 3200 K for 4.5 ps, cooled it to 1400 K in 9 ps and then to 100 K, and relaxed it. r²SCAN at 500 eV (PAW, Γ point, dipole correction) then relaxed it for up to 12 steps, towards 0.12 eV/Å. Atoms tagged 0 stayed where the potentials put them, and those tagged 2 moved as one body. The undoped stacks' and crystalline oxides' values were calculated beforehand in the DFT code, with the same PAW files. A threshold shift is the vacuum step of a blank, which is the same stack with a layer of HfO₂, less this stack's.", "check_against_measurements": "This method missed its check: for six elements, differences between mean shifts were 0.32 V off, where 0.25 was allowed and predicting no change gives 0.44. That supports a large change's direction, and not its size. The other quantities are unchecked. No measured shift was compared for Ba. No measured shift was compared for Rb.", "limits": "There is no silicon channel, gate metal or fixed charge, and the layer was put at the interface by hand. The potentials have no explicit long-range electrostatics. PET-MAD's energies favour large dipoles more than r²SCAN's do, so it probably exaggerates differences between layers. The slab's free faces can set its gap. The melt's height is fixed by an assumed volume for each oxide, which the added thickness mostly repeats.", "note": "This is one small glass. Its step scatters from glass to glass by 0.6 to 1.2 V, depending on the layer, so only the mean of many is a prediction. A state's shares are as the DFT code divides it among the atoms, and another division would give other shares.", "zero_of_the_shifts": "The blank only adds HfO₂ to HfO₂, which should shift nothing, yet its vacuum step lies 0.26 ± 0.05 V from that of the stack with no layer, for an unknown cause. So the zero of these shifts is unsure by about that much, and those from the blank were mostly more negative than the measured ones.", "threshold_shift_of_all_cells_V": {"mean": -1.64, "standard_error": 0.106, "cells": 126, "mean_from_the_stack_with_no_layer": -1.378}, "r2SCAN": {"vacuum_step_hafnia_less_silica_eV": 1.985, "slab_gap_eV": 2.095, "highest_filled_state_shares": {"O": 0.92, "Si": 0.0, "Hf": 0.04, "Ba": 0.01, "Rb": 0.03}, "lowest_empty_state_shares": {"O": 0.66, "Si": 0.27, "Hf": 0.0, "Ba": 0.01, "Rb": 0.07}, "threshold_shift_V": -3.826, "largest_force_left_eV_per_angstrom": 0.087, "dopants": {"Ba": {"effective_coordination_number": 4.94, "oxygen_bond_angstrom": 2.659, "share_of_its_oxygens_on_Si": 0.41, "share_of_its_oxygens_on_Hf": 0.71}, "Rb": {"effective_coordination_number": 4.61, "oxygen_bond_angstrom": 2.81, "share_of_its_oxygens_on_Si": 0.76, "share_of_its_oxygens_on_Hf": 0.29}}, "Si_O_Si_bridges": 44, "oxygens_on_one_Si": 8, "O_O_bonds": 0}, "structure_from_the_learned_potentials": {"cell_angstrom": [10.5, 10.5, 30.0], "elements": "O Si O Si O O Si Si O Si O Si O O O O Si O O O O Si Si O O O Si O O O O O Si O O O O Si O O O O Si O O Si Si Si O O O Si O O Si O O O O O O Si Si O O O O O Si Si Si Si O Hf O O Hf O O O Hf Hf O O O Hf O Hf O Hf O O Hf O O O O Hf O O O O O Hf Hf O O Hf Hf O O Hf Hf O Hf O O Hf O O O O O O O O Hf O Hf O Hf O O O O O O Hf O O O Hf Hf Hf Ba Ba Rb Ba O O Rb O O Ba O Rb O Rb", "tags": "00111000011111000101011110011001010101110110101111110011011000000000001111222222211212111121222212111111212122222222212111122221112212121111211111111111111111", "positions_angstrom": [[10.264, 2.8, 5.607], [2.263, 7.018, 7.151], [6.136, 5.68, 12.339], [7.43, 0.248, 12.301], [3.856, 6.539, 10.996], [3.798, 2.827, 8.396], [10.419, 5.594, 7.647], [8.931, 3.667, 6.116], [3.517, 6.931, 6.148], [2.166, 8.396, 17.199], [4.994, 1.275, 10.248], [3.993, 2.534, 10.061], [8.311, 4.307, 11.796], [3.92, 0.386, 12.974], [2.628, 7.058, 8.732], [5.298, 7.05, 7.972], [6.586, 6.3, 8.564], [9.05, 10.471, 12.661], [7.691, 7.498, 8.629], [8.567, 6.613, 10.937], [1.378, 5.684, 6.968], [10.446, 0.812, 12.338], [4.984, 10.328, 14.198], [8.998, 2.469, 10.014], [0.479, 0.279, 10.927], [4.754, 1.205, 6.455], [3.985, 2.627, 6.792], [6.763, 10.0, 10.989], [1.327, 0.798, 13.206], [5.816, 10.239, 8.426], [1.142, 0.468, 6.237], [4.694, 8.796, 14.491], [9.658, 3.0, 8.677], [2.27, 7.282, 16.07], [2.437, 2.69, 6.244], [2.955, 2.868, 13.644], [10.167, 6.987, 8.423], [7.866, 5.813, 12.273], [4.465, 3.959, 10.78], [6.548, 10.468, 13.591], [7.506, 3.908, 5.33], [1.847, 8.435, 10.718], [5.466, 10.232, 10.004], [3.308, 9.922, 7.547], [9.98, 2.379, 12.352], [5.055, 7.336, 6.385], [0.659, 9.429, 10.093], [9.018, 7.409, 9.583], [6.198, 5.643, 9.93], [7.393, 1.859, 12.008], [9.696, 8.754, 10.145], [5.114, 5.441, 11.077], [1.452, 8.335, 6.643], [1.031, 9.946, 8.644], [3.25, 7.794, 10.078], [2.76, 2.059, 11.084], [5.306, 8.948, 6.161], [4.349, 9.008, 10.168], [8.441, 6.196, 13.676], [5.923, 6.235, 5.519], [10.247, 4.506, 8.829], [1.723, 9.815, 7.222], [6.281, 4.722, 6.091], [6.855, 5.044, 7.58], [4.933, 3.802, 6.163], [8.547, 2.899, 7.499], [9.44, 5.187, 6.426], [0.447, 2.175, 8.092], [0.943, 2.064, 6.522], [4.836, 10.209, 7.12], [2.822, 1.588, 12.75], [8.612, 2.796, 11.548], [2.358, 5.232, 19.011], [0.47, 9.324, 19.328], [0.599, 6.4, 24.607], [0.594, 8.842, 24.669], [9.349, 2.454, 24.246], [2.345, 6.449, 22.648], [4.095, 6.399, 24.605], [2.346, 1.202, 22.664], [2.345, 7.695, 24.237], [4.11, 4.011, 19.044], [3.66, 9.125, 17.332], [9.345, 9.174, 22.855], [7.567, 7.825, 20.847], [5.848, 2.454, 24.246], [2.383, 10.48, 19.182], [5.868, 1.541, 20.529], [9.266, 0.098, 19.026], [2.277, 6.577, 20.494], [5.843, 6.453, 22.648], [4.16, 0.076, 21.029], [0.598, 5.037, 23.13], [2.346, 3.92, 22.849], [7.597, 8.842, 24.67], [0.596, 3.599, 24.665], [7.606, 0.052, 21.042], [9.346, 7.698, 24.239], [9.281, 2.821, 18.967], [1.956, 7.846, 18.743], [5.957, 8.098, 18.842], [4.116, 3.906, 17.028], [7.585, 2.596, 20.778], [9.353, 6.662, 20.517], [4.096, 10.289, 23.146], [0.614, 2.565, 20.676], [9.349, 6.45, 22.652], [0.61, 3.964, 19.044], [7.597, 10.29, 23.149], [5.848, 3.925, 22.851], [7.598, 1.157, 24.623], [2.347, 2.452, 24.247], [0.596, 10.289, 23.147], [9.35, 3.92, 22.847], [7.6, 5.036, 23.128], [0.6, 1.155, 24.623], [4.094, 8.84, 24.667], [9.332, 1.515, 20.545], [4.098, 1.154, 24.622], [9.252, 8.099, 18.923], [4.097, 5.328, 20.971], [7.665, 4.258, 17.067], [4.106, 2.595, 20.657], [5.847, 9.178, 22.859], [7.6, 3.599, 24.661], [5.847, 1.206, 22.664], [5.846, 7.696, 24.237], [0.956, 9.49, 17.113], [7.6, 9.272, 19.482], [5.914, 2.81, 18.867], [4.096, 5.036, 23.13], [2.345, 9.175, 22.856], [7.571, 5.312, 20.886], [9.347, 1.201, 22.666], [0.592, 5.309, 20.968], [7.594, 6.402, 24.601], [0.534, 0.052, 20.993], [2.356, 1.478, 20.553], [9.424, 5.384, 18.968], [5.909, 0.083, 19.065], [4.096, 3.597, 24.663], [7.586, 4.043, 19.096], [4.237, 9.402, 19.332], [5.81, 6.634, 20.486], [5.933, 3.157, 15.659], [5.079, 7.178, 16.454], [9.341, 1.556, 16.658], [2.714, 1.325, 16.746], [0.564, 7.85, 20.759], [4.893, 0.861, 15.417], [2.243, 4.756, 15.367], [5.756, 5.397, 18.924], [0.463, 3.882, 17.068], [9.453, 5.853, 16.433], [2.361, 2.673, 18.848], [2.118, 8.523, 13.646], [4.019, 7.818, 20.531], [1.308, 4.562, 11.423]]}, "structure_after_r2SCAN": {"cell_angstrom": [10.5, 10.5, 30.0], "elements": "O Si O Si O O Si Si O Si O Si O O O O Si O O O O Si Si O O O Si O O O O O Si O O O O Si O O O O Si O O Si Si Si O O O Si O O Si O O O O O O Si Si O O O O O Si Si Si Si O Hf O O Hf O O O Hf Hf O O O Hf O Hf O Hf O O Hf O O O O Hf O O O O O Hf Hf O O Hf Hf O O Hf Hf O Hf O O Hf O O O O O O O O Hf O Hf O Hf O O O O O O Hf O O O Hf Hf Hf Ba Ba Rb Ba O O Rb O O Ba O Rb O Rb", "tags": "00111000011111000101011110011001010101110110101111110011011000000000001111222222211212111121222212111111212122222222212111122221112212121111211111111111111111", "positions_angstrom": [[10.264, 2.8, 5.607], [2.263, 7.018, 7.151], [6.1, 5.714, 12.29], [7.302, 0.3, 12.336], [3.822, 6.54, 10.977], [3.798, 2.827, 8.396], [10.419, 5.594, 7.647], [8.931, 3.667, 6.116], [3.517, 6.931, 6.148], [1.192, 8.759, 16.772], [4.913, 1.27, 10.22], [3.934, 2.544, 10.061], [8.246, 4.318, 11.863], [3.819, 0.519, 12.812], [2.628, 7.058, 8.732], [5.298, 7.05, 7.972], [6.586, 6.3, 8.564], [8.928, 10.51, 12.661], [7.691, 7.498, 8.629], [8.56, 6.523, 10.826], [1.378, 5.684, 6.968], [10.341, 0.82, 12.36], [4.771, 10.436, 14.137], [8.971, 2.518, 10.009], [0.406, 0.266, 10.955], [4.754, 1.205, 6.455], [3.985, 2.627, 6.792], [6.667, 9.999, 11.026], [1.233, 0.869, 13.204], [5.816, 10.239, 8.426], [1.142, 0.468, 6.237], [4.527, 8.883, 14.292], [9.658, 3.0, 8.677], [1.141, 7.615, 15.669], [2.437, 2.69, 6.244], [2.745, 3.015, 13.518], [10.167, 6.987, 8.423], [7.812, 5.86, 12.206], [4.433, 3.955, 10.776], [6.387, 10.64, 13.62], [7.506, 3.908, 5.33], [1.805, 8.432, 10.68], [5.412, 10.24, 10.01], [3.308, 9.922, 7.547], [9.89, 2.388, 12.348], [5.055, 7.336, 6.385], [0.625, 9.442, 10.096], [9.019, 7.404, 9.563], [6.146, 5.616, 9.893], [7.298, 1.883, 11.915], [9.669, 8.755, 10.124], [5.075, 5.438, 11.059], [1.452, 8.335, 6.643], [1.031, 9.946, 8.644], [3.221, 7.799, 10.083], [2.644, 2.123, 11.0], [5.306, 8.948, 6.161], [4.305, 9.011, 10.126], [8.415, 6.442, 13.505], [5.923, 6.235, 5.519], [10.247, 4.506, 8.829], [1.723, 9.815, 7.222], [6.281, 4.722, 6.091], [6.855, 5.044, 7.58], [4.933, 3.802, 6.163], [8.547, 2.899, 7.499], [9.44, 5.187, 6.426], [0.447, 2.175, 8.092], [0.943, 2.064, 6.522], [4.836, 10.209, 7.12], [2.694, 1.685, 12.684], [8.536, 2.819, 11.544], [1.404, 5.69, 18.614], [-0.47, 9.813, 18.898], [-0.349, 6.931, 24.172], [-0.354, 9.372, 24.234], [8.4, 2.985, 23.811], [1.397, 6.98, 22.213], [3.146, 6.93, 24.17], [1.398, 1.732, 22.229], [1.397, 8.226, 23.802], [3.149, 4.522, 18.69], [2.716, 9.406, 16.889], [8.397, 9.705, 22.42], [6.649, 8.374, 20.446], [4.9, 2.984, 23.811], [1.472, 10.916, 18.725], [4.939, 2.044, 20.09], [8.342, 0.588, 18.584], [1.31, 7.068, 20.084], [4.894, 6.984, 22.213], [3.226, 0.571, 20.566], [-0.35, 5.567, 22.695], [1.398, 4.45, 22.414], [6.648, 9.373, 24.236], [-0.352, 4.129, 24.23], [6.664, 0.592, 20.584], [8.398, 8.228, 23.804], [8.304, 3.306, 18.498], [0.897, 8.243, 18.3], [5.043, 8.576, 18.465], [3.268, 4.657, 16.645], [6.632, 3.135, 20.339], [8.42, 7.19, 20.12], [3.148, 10.819, 22.712], [-0.314, 3.062, 20.195], [8.4, 6.98, 22.217], [-0.331, 4.449, 18.62], [6.649, 10.82, 22.714], [4.899, 4.455, 22.416], [6.649, 1.687, 24.188], [1.398, 2.982, 23.812], [-0.352, 10.819, 22.712], [8.402, 4.45, 22.412], [6.651, 5.567, 22.693], [-0.349, 1.685, 24.188], [3.146, 9.371, 24.232], [8.38, 2.026, 20.103], [3.149, 1.685, 24.187], [8.307, 8.574, 18.464], [3.133, 5.838, 20.542], [6.646, 5.075, 16.712], [3.173, 3.094, 20.236], [4.899, 9.709, 22.424], [6.652, 4.13, 24.226], [4.898, 1.736, 22.229], [4.897, 8.227, 23.802], [0.07, 9.96, 16.655], [6.674, 9.78, 19.055], [4.984, 3.307, 18.383], [3.148, 5.566, 22.695], [1.397, 9.705, 22.421], [6.637, 5.858, 20.468], [8.399, 1.731, 22.231], [-0.349, 5.829, 20.546], [6.646, 6.932, 24.166], [-0.388, 0.576, 20.53], [1.425, 1.944, 20.102], [8.51, 5.851, 18.619], [4.97, 0.58, 18.608], [3.147, 4.128, 24.228], [6.676, 4.615, 18.713], [3.328, 9.87, 18.885], [4.876, 7.175, 20.12], [5.094, 3.454, 15.669], [4.34, 7.192, 16.373], [8.557, 2.02, 16.215], [1.956, 1.546, 16.359], [-0.39, 8.389, 20.356], [4.462, 0.956, 15.311], [1.298, 5.055, 14.996], [4.807, 5.888, 18.61], [-0.5, 4.402, 16.657], [8.688, 6.601, 16.187], [1.476, 3.102, 18.35], [2.028, 8.642, 13.468], [3.051, 8.314, 20.071], [1.256, 4.63, 11.528]]}, "run_times": ["melt and quench of 2 cells with the learned potential PET-MAD, 64 runs (158 atoms): 2,030 to 7,822 s each on 4 vCPUs (AMD EPYC, Intel Xeon).", "r²SCAN relaxation, 126 runs (158 atoms): 132 to 1,208 s each on 16 vCPUs (AMD EPYC, Intel Xeon).", "HSE06 single point, 4 runs (158 atoms): 403 to 913 s each on 16 vCPUs (AMD EPYC, Intel Xeon)."]}